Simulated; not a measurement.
{"formula": "NbNi3Al2", "space_group": "P4/mmm", "property": "optical response and colour of a metal", "method": {"name": "r²SCAN", "program": "dft", "known_error": "In our tests on 21 metals, its reflectance near 633 nm missed the measured one by 4 percentage points in the median, but by 19 to 28 in copper, TiN and AuAl₂, and in an earlier test by 38 in VN."}, "notes": ["The spectrum is that of independent particles, without local fields or spin–orbit coupling. The free electrons' damping isn't calculated, but taken as 0.1 eV. The transitions between bands are smeared by 0.1 eV, and their lifetimes, which would smooth peaks and dips, are left out.", "A reflectance is a flat surface's at normal incidence, and the colour is that of its mirror reflection in daylight. They and ε are means over polarisations. The film is free-standing and has that mean ε, and the sunlight is AM1.5G. The sphere is far smaller than the wavelength, and a value for a range is a mean over photon energy. The dip is the lowest clear local minimum from 390 to 750 nm, and its place is only rough.", "The lowest plasmon is taken as the first energy at which ε₁ rises through zero with an ε₂ under 2, or under 5 if that zero is sharp. The strongest peak of energy loss can lie far higher. Over 8 eV ε₁ often grazes zero, so the plasmon can be many eV wide, and another zero could have counted. Its energy hasn't been tested against measurement."], "structure": {"cell": {"a": 2.821, "c": 9.413}, "sites": [["Nb", "1a", 0, 0, 0], ["Ni", "1d", 0.5, 0.5, 0.5], ["Ni", "2h", 0.5, 0.5, 0.1963], ["Al", "2g", 0, 0, 0.3448]], "relaxed_in": "r²SCAN", "starting_structure": "a calculated one from the Alexandria database"}, "values": {"unscreened_plasma_energy_of_free_electrons_eV": 6.32, "least_unscreened_plasma_energy_over_polarisations_eV": 5.04, "polarisation_of_plasmon_and_onset": "across c", "lowest_plasmon_eV": 19.01, "interband_onset_eV": null, "reflectance_percent": {"450 nm": 46, "550 nm": 43, "633 nm": 41, "650 nm": 44}, "permittivity_at_633_nm": {"ε1": 0.43, "ε2": 9.7}, "dip_in_reflectance": {"wavelength_nm": 610, "reflectance_percent": 39}, "interband_ε2": {"0.5 eV": 37, "0.75 eV": 21, "1 eV": 17, "1.25 eV": 16, "1.5 eV": 14, "2 eV": 9.6, "3 eV": 13, "5 eV": 12}, "colour_CIELAB": {"L*": 72, "a*": -3, "b*": -4, "C*": 5}, "sunlight_absorbed_by_an_opaque_piece_percent": 40, "daylight_through_a_10_nm_film_percent": 33, "width_of_hyperbolic_range_eV": 0.0, "absorption_of_a_small_sphere_in_water_um2_per_um3": {"400 to 700 nm": 17, "700 to 1350 nm": 6.9}, "mean_interband_ε2_from_800_to_2500_nm": 19}, "ground_state": {"method": "r²SCAN", "program": "dft", "energy_above_hull_meV_per_atom": 25, "magnetic_order": "none"}, "notes_on_the_results": {"notes": ["The free electrons' plasma energy is 6.32 eV (6.9 across c and 5.0 along c). The plasmon is given for light polarised across c, where the crystal conducts best. That polarisation's ε₁ first rises through zero at 1.95 eV, but with an ε₂ of 10 that is too damped to count as a plasmon. The lowest zero that is sharp, or has little loss, is the plasmon at 19.01 eV.", "Up to 8 eV, the mean ε₂ of the transitions between bands has a local peak of 16 at 2.5 eV. For light polarised across c, the ε₂ of the transitions between bands is already over 1 at 0.3 eV, the lowest energy that is looked at, so no onset is given. A clear window, in which it stays under 1 just above the plasmon, is looked for only where the plasmon lies under 5 eV.", "At 633 nm, depending on the polarisation, it reflects 43% across c and 36% along c, a contrast of 6 points by the unrounded values.", "Between 0.5 and 5 eV, a small sphere of it in water absorbs with its most prominent peak at 1.87 eV, where its cross-section for each volume is 21 μm² per μm³ and ε is −2.1 + 8.7i. By 5 eV that cross-section has risen further, to 43. The sphere's plasmon needs ε₁ near −3.5 and a small ε₂.", "From 4.68 eV to 5.45 eV, ε₁ is negative for one polarisation and positive for another, and that is the widest of several such stretches. But to count as hyperbolic it has to be larger in size than ε₂ in both, and no such range is 0.05 eV wide. Within that stretch it comes nearest at 4.98 eV, where ε is −2.8 + 12i across c and 2.7 + 11i along c."]}, "run_times": {"this_property": ["r²SCAN single point with independent-particle optics (6 atoms, 768 k-points, 192-point k-mesh for the optics, 84 bands, k·p interpolation between the k-points): 54 s on 4 vCPUs (AMD EPYC)."]}}